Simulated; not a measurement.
{"formula": "AgAsS", "space_group": "Pnma", "property": "elastic stiffness", "method": {"name": "r²SCAN, from the stresses under strains of about 1% with the atoms relaxed, at 0 K", "program": "dft", "known_error": "In our tests of r²SCAN on semiconductors and insulators without moments, the bulk modulus was typically 6% from the measured one (167 crystals), and the shear modulus 4%, mostly too high (57)."}, "notes": ["The constants are the independent ones, in Voigt's notation, with x along a and y in the plane of a and b.", "The first three moduli are a polycrystal's, as Hill's means of Reuss's and Voigt's bounds, and they give the sound speeds and the Debye temperature. The hydrostatic bulk modulus is a single crystal's, in the limit of zero pressure. The minimum conductivity is Cahill's estimate of what vibrations alone would carry in the same solid fully disordered, at high temperature, and isn't the crystal's.", "An elastically stable crystal can still have unstable vibrations.", "The remaining notes are on the crystal's structure and ground state.", "r²SCAN puts Cu's and Ag's filled d levels too high, so such a compound's gap is typically 0.6 to 1.1 eV too narrow, and can close."], "caution": "Some of these results are doubtful; see the notes after them.", "structure": {"cell": {"a": 12.029, "b": 3.863, "c": 6.048}, "sites": [["Ag", "4c", 0.1651, 0.25, 0.066], ["As", "4c", 0.0105, 0.25, 0.3648], ["S", "4c", 0.3431, 0.25, 0.2902]], "relaxed_in": "r²SCAN", "starting_structure": "a calculated one from the Materials Project"}, "values": {"bulk_modulus_GPa": 53.2, "shear_modulus_GPa": 13.1, "young_modulus_GPa": 36.4, "poisson_ratio": 0.39, "elastically_stable": true, "elastic_constants_GPa": {"C11": 87.3, "C12": 34.6, "C13": 55.5, "C22": 63.3, "C23": 41.5, "C33": 77.2, "C44": 20.3, "C55": 21.4, "C66": 4.2}, "density_g_per_cm3": 5.08, "hydrostatic_bulk_modulus_GPa": 51.9, "bulk_modulus_bounds_GPa": [51.9, 54.6], "shear_modulus_bounds_GPa": [10.7, 15.6], "universal_anisotropy_index": 2.4, "bulk_over_shear_modulus": 4.06, "young_moduli_along_x_y_z_GPa": [46.8, 40.5, 34.2], "linear_compressibilities_along_x_y_z_per_TPa": [4.85, 10.7, 3.7], "longitudinal_sound_speed_km_per_s": 3.73, "transverse_sound_speed_km_per_s": 1.61, "mean_sound_speed_km_per_s": 1.82, "debye_temperature_K": 189, "minimum_lattice_thermal_conductivity_W_per_m_K": 0.47}, "ground_state": {"method": "r²SCAN", "program": "dft", "energy_above_hull_meV_per_atom": 17, "magnetic_order": "none"}, "notes_on_the_results": {"notes": ["The crystal is so anisotropic that its polycrystal's shear modulus, and what follows from that, is only a rough guide."]}, "run_times": {"this_property": ["r²SCAN relaxation in a fixed cell for the elastic constants, 7 runs (12 atoms, 750 k-points): from 46 s (2 steps) to 2.9 min (5 steps) on 16 vCPUs (AMD EPYC), summing to 17 min.", "r²SCAN single point for the elastic constants (12 atoms, 750 k-points): 16 s on 16 vCPUs (AMD EPYC).", "Together these used 4.5 vCPU-hours."]}}